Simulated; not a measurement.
{"material": "amorphous Zr₆₈Si₃₂", "nominal_atomic_percent": {"Si": 32.0, "Zr": 68.0}, "how_its_cells_were_made": "The learned potential PET-MAD-S 1.6 cooled 6 melts of about 100 atoms (starting temperature 2500 to 3000 K) at 27 to 33 K/ps, with its pressure corrected to DFT's, to 45% of their starting temperature, and then to 300 K in a few ps. VASP, in r²SCAN at one k-point, without spin, then relaxed each glass's atoms and volume at 0 K. So fast a quench leaves more disorder than a real glass has, and the composition may really crystallise or unmix.", "cell": "Number 1 of 6. One cell's values scatter about the glass's.", "atoms_in_the_cell": {"Si": 32, "Zr": 68}, "structure": {"method": "A learned potential's quench, relaxed in r²SCAN by VASP.", "cubic_cell_side_angstrom": 12.613, "positions_angstrom": {"Si": [[8.73, 10.24, 9.3], [6.69, 3.81, 5.06], [3.3, 9.74, 3.56], [11.21, 11.41, 5.84], [10.4, 1.96, 8.76], [6.6, 8.87, 9.23], [5.33, 3.63, 10.31], [11.53, 8.21, 0.9], [9.0, 1.2, 4.89], [1.9, 0.76, 3.84], [1.85, 1.35, 9.34], [7.22, 0.43, 11.02], [9.43, 6.94, 12.5], [3.75, 7.54, 11.85], [10.72, 9.38, 2.98], [1.02, 6.49, 4.16], [4.64, 2.5, 4.69], [2.72, 4.17, 1.46], [11.31, 1.03, 12.48], [3.02, 12.1, 11.32], [4.34, 12.1, 7.01], [11.84, 3.63, 3.02], [0.33, 9.25, 9.96], [5.97, 7.09, 2.04], [8.51, 2.61, 1.33], [6.49, 11.16, 5.99], [7.75, 5.12, 8.37], [6.75, 11.13, 2.25], [9.0, 8.44, 4.39], [0.54, 5.18, 9.33], [1.01, 9.13, 7.46], [3.89, 6.36, 7.55]], "Zr": [[1.54, 5.47, 6.71], [4.34, 5.51, 5.03], [11.86, 6.63, 11.18], [8.9, 11.23, 4.07], [8.99, 3.25, 6.63], [0.39, 11.99, 10.94], [2.75, 1.59, 6.55], [0.39, 5.76, 1.59], [10.44, 1.27, 2.49], [6.02, 9.02, 4.22], [7.4, 10.37, 11.73], [2.87, 3.95, 9.22], [8.61, 12.55, 0.7], [7.85, 5.24, 1.29], [4.72, 9.44, 1.23], [6.71, 7.7, 11.92], [10.74, 4.14, 0.52], [6.48, 11.59, 8.78], [1.39, 8.83, 12.39], [2.4, 11.13, 8.68], [10.35, 4.66, 9.1], [6.45, 6.94, 6.78], [9.94, 12.38, 10.4], [6.24, 2.45, 12.55], [10.47, 6.55, 2.89], [12.24, 11.66, 3.44], [5.26, 4.38, 2.75], [8.88, 7.41, 9.51], [5.24, 12.35, 0.24], [7.82, 4.99, 11.1], [7.53, 6.23, 4.16], [11.16, 10.23, 8.24], [12.39, 0.27, 7.98], [6.4, 1.24, 6.4], [0.76, 2.0, 1.46], [1.93, 3.73, 4.05], [9.44, 6.48, 6.46], [4.64, 12.04, 4.09], [11.74, 8.58, 5.4], [0.82, 8.9, 2.8], [10.49, 9.41, 11.28], [11.53, 11.08, 0.88], [2.25, 11.68, 1.5], [9.11, 12.49, 7.27], [9.15, 3.77, 3.68], [7.61, 2.32, 9.12], [3.18, 6.88, 2.29], [4.63, 1.09, 9.45], [11.81, 7.24, 8.17], [5.38, 3.88, 7.47], [2.27, 7.42, 9.41], [4.86, 5.15, 12.55], [2.96, 2.21, 11.85], [8.26, 9.33, 6.85], [0.05, 3.1, 7.51], [1.91, 5.33, 11.77], [3.86, 1.76, 2.09], [6.86, 1.42, 3.09], [9.28, 2.51, 11.38], [4.46, 9.86, 10.67], [12.48, 2.77, 10.68], [11.6, 4.97, 5.36], [1.66, 11.1, 5.54], [2.63, 8.04, 5.6], [8.28, 8.76, 1.75], [5.34, 6.44, 9.74], [4.67, 9.32, 7.39], [11.91, 1.59, 5.05]]}}, "density": {"method": "The volume that VASP's r²SCAN gave after the learned potential's quench.", "known_error": "Against 31 measured amorphous metals it was 3% high on average, and its root-mean-square error in a change was 9%.", "g_per_cm3": 5.88}, "resistivity": {"method": "Calculated by the Kubo–Greenwood formula, in r²SCAN without spin, by our plane-wave PAW DFT code, at 500 eV on a shifted 3×3×3 mesh. The formula's delta function is broadened to a half-width of 0.1 eV at 1/e of its height. The conductivity is averaged over the axes. The structure is VASP's relaxed one, with no thermal motion, so the temperature enters only by the Fermi function. Spin–orbit coupling, localisation beyond the cell, and a real sample's impurities, voids and surfaces are left out.", "known_error": "It narrowly missed our bar on 93 measured amorphous metals with under 40% of Mn, Fe and Co. It was about 10% low on average, and the root-mean-square error of the logarithm was 26% (32% among films), against 53% for one constant. By a split made afterwards, the 71 that are based on transition metals give 21% against 28%, with 83% of clearly different pairs in the right order, where our bar is 85%. All ten that measure over 300 µΩ cm came out at 0.4 to 0.7 of that. Only one of the 93 held nitrogen, and none was a boride or phosphide of an early transition metal.", "at_300_k_microohm_cm": 184.0, "at_other_broadenings_microohm_cm": {"0.05 eV": 171.0, "0.2 eV": 188.0, "0.4 eV": 182.0}, "notes_on_the_results": {"cautions": ["Among the checked alloys that were calculated at 100 to 200 µΩ cm, one constant did as well as this method (22%), so a small difference from another such alloy may not be real."]}}, "density_of_states": {"method": "Our sums over the same levels, in r²SCAN without spin, by our plane-wave PAW DFT code, each broadened by exp(−x²/s²) with s = 0.15 eV, and counting both spins.", "known_error": "It wasn't checked against measurements. A measured Sommerfeld coefficient is larger than the bare one, by the electrons' coupling to vibrations and spins.", "at_the_fermi_level_per_ev_and_atom": 0.77}, "run_times": ["r²SCAN ground state and Kubo–Greenwood sums in our DFT code (100 atoms): 226 s on 16 vCPUs (AMD EPYC)."]}